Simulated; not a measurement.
{"material": "amorphous LaYO₃ on GaN", "family": "amorphous insulators on GaN and silicon carbide", "design": {"channel": "GaN", "host": "Y", "guest": "La", "share": 0.5, "nitrogen": 0}, "what": "one cell of amorphous LaYO₃", "formula": "La19Y19O57", "method": "Quenched from the melt with the learned potential PET-MAD, which also gave the vibrations, and relaxed with its cell in r²SCAN (our DFT code). The gap with vibrations is from one snapshot, so its difference from the gap at rest is noisy. A gap is at Γ. It passes over one filled level for every 20 anions, and up to as many empty ones that are spread over fewer than ten atoms. The optical permittivity is from r²SCAN in VASP.", "check_against_measurements": {"summary": "Barriers for holes were compared with 18 photoemission values from three groups, mostly of simple oxides on GaN. A change of insulator within one group's values was 0.63 eV off, against 1.03 eV for predicting no change, but among the metal oxides alone it was hardly better than predicting no change. Barriers for electrons failed the same check (1.6 eV off, no better than no change), and oxynitrides, the interface's own dipole and the other properties are unchecked.", "properties": {"barrier for holes": {"bar": "missed, with an error in a change of 0.63 eV, where 0.5 was allowed and predicting no change gives 1.03", "least_change_taken_as_resolved": "0.65 eV"}}, "failed": {"barrier for electrons": "an error in a change of 1.63 eV, against a bar of 0.50 and 1.60 for predicting no change"}}, "caveats": ["The hybrid's gaps of these glasses can miss those of real films by about 2 eV either way. Silica's is 9.9 eV against a measured 8.9 (Afanas'ev and Stesmans, 2000), and MgO's barriers on GaN are 2.3 eV for holes and 0.1 for electrons, against a measured 1.2 and 2.8 (Supardan and colleagues, 2019)."], "caution": "Some of these results are doubtful; see the notes after them.", "quench_ps": 14.1, "partly_crystallised": false, "density_g_cm3": 5.525, "optical_permittivity_zz": 3.836, "gap_ev": {"r2scan": 3.87, "hse06": 4.868, "dielectric_dependent_pbe0": 5.695, "dielectric_dependent_pbe0_with_vibrations": 5.701}, "cations": {"La": {"anions_around": 6.263, "median_bond_angstrom": 2.457}, "Y": {"anions_around": 5.947, "median_bond_angstrom": 2.292}}, "largest_force_left_ev_angstrom": 0.039, "structure_from_learned_potential": {"lattice_angstrom": [[11.637, 0.0, 0.0], [0.0, 11.637, 0.0], [0.0, 0.0, 11.637]], "sites_fractional": [["Y", 0.6332, 0.5986, 0.7824], ["La", 0.146, 0.9821, 0.264], ["O", 0.3665, 0.6067, 0.1425], ["La", 0.4305, 0.4621, 0.017], ["O", 0.7965, 0.7355, 0.0779], ["O", 0.947, 0.9223, 0.2619], ["O", 0.9528, 0.3946, 0.5018], ["La", 0.6519, 0.6384, 0.1599], ["O", 0.0071, 0.0781, 0.0453], ["Y", 0.3493, 0.9673, 0.8238], ["O", 0.756, 0.9749, 0.8675], ["O", 0.936, 0.7193, 0.3923], ["La", 0.2164, 0.4948, 0.2688], ["O", 0.7769, 0.2179, 0.8031], ["O", 0.741, 0.943, 0.6064], ["O", 0.481, 0.8232, 0.4382], ["O", 0.4864, 0.9117, 0.9397], ["O", 0.5906, 0.3232, 0.0634], ["O", 0.4809, 0.0914, 0.4279], ["Y", 0.8962, 0.9158, 0.4439], ["La", 0.4178, 0.2388, 0.6914], ["O", 0.3752, 0.1363, 0.171], ["Y", 0.106, 0.0469, 0.6266], ["O", 0.1925, 0.5988, 0.6133], ["Y", 0.9991, 0.2753, 0.3525], ["O", 0.5575, 0.6603, 0.963], ["Y", 0.8944, 0.6224, 0.91], ["O", 0.17, 0.6897, 0.3021], ["O", 0.5369, 0.1882, 0.8569], ["Y", 0.638, 0.778, 0.5024], ["La", 0.803, 0.3163, 0.6148], ["Y", 0.6488, 0.0696, 0.7466], ["Y", 0.6668, 0.3258, 0.2503], ["Y", 0.6685, 0.8485, 0.9697], ["O", 0.8659, 0.2624, 0.2083], ["O", 0.2637, 0.1509, 0.5796], ["O", 0.7584, 0.7318, 0.818], ["La", 0.8336, 0.0628, 0.1816], ["O", 0.7051, 0.9166, 0.3767], ["O", 0.3018, 0.5947, 0.8887], ["O", 0.9792, 0.823, 0.6087], ["La", 0.5288, 0.9616, 0.2673], ["La", 0.5249, 0.1273, 0.0429], ["Y", 0.5295, 0.4934, 0.4482], ["O", 0.2337, 0.08, 0.9151], ["O", 0.368, 0.5778, 0.4014], ["O", 0.6385, 0.1962, 0.608], ["La", 0.9571, 0.1789, 0.862], ["O", 0.7694, 0.4903, 0.2161], ["O", 0.8726, 0.1162, 0.423], ["O", 0.012, 0.0042, 0.7862], ["O", 0.3196, 0.9155, 0.32], ["O", 0.6561, 0.6362, 0.3791], ["Y", 0.1488, 0.4689, 0.922], ["Y", 0.6802, 0.0959, 0.4564], ["Y", 0.9159, 0.4175, 0.1063], ["O", 0.018, 0.2208, 0.67], ["O", 0.2564, 0.3927, 0.0756], ["O", 0.9914, 0.7892, 0.884], ["O", 0.4683, 0.0233, 0.6869], ["O", 0.4861, 0.3742, 0.3025], ["La", 0.3548, 0.2339, 0.3592], ["Y", 0.6726, 0.3492, 0.8849], ["La", 0.144, 0.7245, 0.773], ["La", 0.3683, 0.5402, 0.693], ["Y", 0.3692, 0.7289, 0.3001], ["O", 0.4245, 0.3895, 0.5707], ["O", 0.5509, 0.6366, 0.6203], ["O", 0.1889, 0.354, 0.4146], ["O", 0.5049, 0.7892, 0.1704], ["O", 0.2533, 0.8297, 0.9045], ["O", 0.7034, 0.3876, 0.435], ["O", 0.6535, 0.1424, 0.2699], ["O", 0.6626, 0.9886, 0.099], ["La", 0.9931, 0.7312, 0.1826], ["La", 0.1879, 0.2031, 0.0694], ["La", 0.1143, 0.7372, 0.4877], ["Y", 0.3902, 0.7448, 0.0062], ["O", 0.5143, 0.4492, 0.8304], ["O", 0.2573, 0.3781, 0.7694], ["O", 0.2346, 0.9004, 0.6732], ["O", 0.0389, 0.3238, 0.9803], ["O", 0.0344, 0.5538, 0.8023], ["O", 0.789, 0.4738, 0.9713], ["La", 0.3615, 0.962, 0.5231], ["La", 0.1315, 0.3773, 0.605], ["O", 0.7407, 0.4574, 0.7317], ["La", 0.8478, 0.5333, 0.3941], ["O", 0.1394, 0.1836, 0.2632], ["Y", 0.8687, 0.8752, 0.7515], ["Y", 0.0957, 0.9365, 0.9556], ["O", 0.0103, 0.4538, 0.2706], ["O", 0.1292, 0.8509, 0.1169], ["O", 0.0227, 0.5708, 0.0471], ["O", 0.0975, 0.9545, 0.4588]]}, "structure_after_r2scan": {"lattice_angstrom": [[11.246, 0.046, 0.139], [0.046, 11.859, -0.602], [0.139, -0.602, 11.842]], "sites_fractional": [["Y", 0.6325, 0.5906, 0.7846], ["La", 0.1548, 0.9844, 0.2678], ["O", 0.3907, 0.6051, 0.1504], ["La", 0.4195, 0.4615, 0.0159], ["O", 0.7933, 0.7394, 0.062], ["O", 0.9599, 0.9289, 0.2479], ["O", 0.9506, 0.4119, 0.5169], ["La", 0.6531, 0.6379, 0.131], ["O", 0.0047, 0.0668, 0.0399], ["Y", 0.3689, 0.9558, 0.8123], ["O", 0.7553, 0.9709, 0.8516], ["O", 0.9322, 0.7395, 0.3736], ["La", 0.2366, 0.4979, 0.2832], ["O", 0.7649, 0.2105, 0.8082], ["O", 0.7659, 0.9043, 0.5949], ["O", 0.5211, 0.8392, 0.4168], ["O", 0.4798, 0.9092, 0.9501], ["O", 0.5782, 0.3192, 0.0466], ["O", 0.4764, 0.1101, 0.4162], ["Y", 0.8757, 0.9179, 0.4253], ["La", 0.425, 0.2579, 0.6977], ["O", 0.3601, 0.1177, 0.1651], ["Y", 0.1129, 0.0539, 0.6335], ["O", 0.2038, 0.5781, 0.6069], ["Y", 0.9937, 0.2953, 0.3538], ["O", 0.5506, 0.6637, 0.9496], ["Y", 0.8864, 0.6128, 0.9063], ["O", 0.1761, 0.6872, 0.2936], ["O", 0.4943, 0.1232, 0.8299], ["Y", 0.6123, 0.7811, 0.558], ["La", 0.8295, 0.3028, 0.6268], ["Y", 0.6547, 0.0519, 0.7265], ["Y", 0.6503, 0.3474, 0.2317], ["Y", 0.6681, 0.8485, 0.9585], ["O", 0.8535, 0.2764, 0.2025], ["O", 0.277, 0.1477, 0.6011], ["O", 0.7566, 0.7255, 0.8094], ["La", 0.8383, 0.0735, 0.1801], ["O", 0.7291, 0.9979, 0.3438], ["O", 0.2915, 0.5858, 0.9182], ["O", 0.9975, 0.7506, 0.6238], ["La", 0.5495, 0.9696, 0.2612], ["La", 0.5194, 0.1175, 0.034], ["Y", 0.5217, 0.4997, 0.4615], ["O", 0.2352, 0.064, 0.9171], ["O", 0.3751, 0.605, 0.4075], ["O", 0.6324, 0.1876, 0.6121], ["La", 0.9427, 0.1551, 0.8705], ["O", 0.7607, 0.5125, 0.2343], ["O", 0.8678, 0.1831, 0.4419], ["O", 0.0186, 0.9866, 0.7802], ["O", 0.2904, 0.8948, 0.3695], ["O", 0.6707, 0.6278, 0.4551], ["Y", 0.1396, 0.4555, 0.9262], ["Y", 0.6694, 0.1761, 0.4279], ["Y", 0.9122, 0.4291, 0.1201], ["O", 0.0084, 0.219, 0.6872], ["O", 0.2478, 0.387, 0.0803], ["O", 0.9875, 0.7794, 0.8874], ["O", 0.5139, 0.9222, 0.6717], ["O", 0.4572, 0.3934, 0.2949], ["La", 0.3539, 0.2372, 0.3417], ["Y", 0.6836, 0.3597, 0.8927], ["La", 0.1305, 0.701, 0.7583], ["La", 0.3643, 0.5447, 0.7212], ["Y", 0.386, 0.7378, 0.3019], ["O", 0.416, 0.4005, 0.5773], ["O", 0.5293, 0.6342, 0.6451], ["O", 0.1872, 0.3525, 0.4141], ["O", 0.506, 0.7987, 0.1619], ["O", 0.2645, 0.8171, 0.87], ["O", 0.6719, 0.3654, 0.4218], ["O", 0.619, 0.1721, 0.2385], ["O", 0.6733, 0.9937, 0.089], ["La", 0.0134, 0.7321, 0.1788], ["La", 0.177, 0.1966, 0.0683], ["La", 0.1376, 0.7672, 0.4852], ["Y", 0.3711, 0.7537, 0.011], ["O", 0.5208, 0.4298, 0.8237], ["O", 0.2601, 0.3774, 0.7789], ["O", 0.2399, 0.9015, 0.6398], ["O", 0.0216, 0.3157, 0.9824], ["O", 0.0377, 0.5321, 0.8008], ["O", 0.7686, 0.4933, 0.0005], ["La", 0.3905, 0.9774, 0.5257], ["La", 0.1363, 0.3896, 0.6077], ["O", 0.7703, 0.4625, 0.7635], ["La", 0.8547, 0.5601, 0.4133], ["O", 0.122, 0.1755, 0.2589], ["Y", 0.8772, 0.8539, 0.7425], ["Y", 0.107, 0.9233, 0.9509], ["O", 0.0131, 0.464, 0.2763], ["O", 0.1791, 0.8476, 0.1047], ["O", 0.0123, 0.5691, 0.0441], ["O", 0.0583, 0.9615, 0.4747]]}, "notes_on_the_results": {"known_limit": "Against 12 measured cases on GaN and SiC, ten of this method's conduction edges were within about 0.8 eV, as often high as low. MgO's was about 3 eV too low, and that of an oxide of Al and Ti 1.5 eV too high. So a change in the barrier for electrons between insulators was no better than predicting none. "}, "run_times": ["r²SCAN and HSE06 on the channel's crystal in our DFT code (4 atoms): 11 s on 16 vCPUs (Intel Xeon).", "melt, quench and vibrations of the glass with PET-MAD, 6 runs (95 atoms): 1,310 to 1,797 s each on 4 vCPUs (AMD EPYC).", "r²SCAN relaxation of the glass in our DFT code, 6 runs (95 atoms): 314 to 618 s each on 16 vCPUs (AMD EPYC, Intel Xeon).", "levels of the glass in our DFT code, once with HSE06 and twice with dielectric-dependent PBE0, 6 runs (95 atoms): 247 to 301 s each on 16 vCPUs (AMD EPYC).", "melt and quench of the insulator on the channel with PET-MAD, 10 runs (277 atoms): 703 to 1,420 s each on 16 vCPUs (AMD EPYC, Intel Xeon).", "r²SCAN relaxation of the stack in our DFT code, 10 runs (367 atoms): 525 to 2,185 s each on 16 vCPUs (AMD EPYC, Intel Xeon)."]}